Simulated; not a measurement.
{"material": "amorphous SiO₂/largely crystalline HfO₂ with an oxide layer of Sm, at 3.6×10¹⁴ cations/cm²", "family": "thinner and thicker dipole layers between amorphous silica and largely crystalline hafnia", "design": {"dopant": "Sm", "codopant": null, "share": 50, "cations": 4}, "added_cations_1e14_per_cm2": {"Sm": 3.63}, "method": "Learned potentials made this structure. NEP89 quenched the two films, and PET-MAD relaxed them, and then, with every mass set to 25 u, melted the middle of the stack at 5000 K, held it at 3200 K for 4.5 ps, cooled it to 1400 K in 9 ps and then to 100 K, and relaxed it. r²SCAN in our DFT code at 500 eV (PAW, Γ point, dipole correction) then relaxed it for up to 12 steps, towards 0.12 eV/Å. Atoms tagged 0 stayed where the potentials put them, and those tagged 2 moved as one body. The undoped stacks' and crystalline oxides' values were calculated beforehand in our DFT code, with the same PAW files. A threshold shift is the vacuum step of a blank, which is the same stack with a layer of HfO₂, less this stack's. The learned potential is poor for open 4f shells, so it melted Y in place of Sm, and only the DFT relaxation tells the two apart. There Sm is trivalent, with its 4f electrons held in the core, so their levels are left out of the gap. The blank's layer has as many cations as this one. What HSE06 adds to the blank is taken from a blank with eight. No cell was tested for whether bonds still join the silica to the hafnia.", "check_against_measurements": "At this dose the method failed its check. With La, Al and Y, mean shifts from the blank were 0.165 V off, where predicting no shift gives 0.166, though the three came out in the measured order. From the stack with no layer, which wasn't the check's zero, they were 0.05 V off. The measured values were interpolated or scaled from other doses, and the other elements and quantities are unchecked at this one. No measured shift was compared for Sm.", "limits": "There is no silicon channel, gate metal or fixed charge, and the layer was put at the interface by hand. The potentials have no explicit long-range electrostatics. PET-MAD's energies favour large dipoles more than r²SCAN's do, so it probably exaggerates differences between layers. The slab's free faces can set its gap. The melt's height is fixed by an assumed volume for each oxide, which the added thickness mostly repeats.", "note": "This is one small glass. Its step scatters from glass to glass by 0.6 to 1.2 V, depending on the layer, so only the mean of many is a prediction. A state's shares are as our DFT code divides it among the atoms, and another division would give other shares.", "caution": "Some of these results are doubtful; see the notes after them.", "zero_of_the_shifts": "The blank only adds HfO₂ to HfO₂, which should shift nothing, yet its vacuum step lies 0.21 ± 0.05 V from that of the stack with no layer, for an unknown cause. So the zero of these shifts is unsure by about that much, and those from the blank were mostly more negative than the measured ones.", "threshold_shift_of_all_cells_V": {"mean": -0.344, "standard_error": 0.074, "cells": 128, "mean_from_the_stack_with_no_layer": -0.13}, "r2SCAN": {"vacuum_step_hafnia_less_silica_eV": -1.325, "slab_gap_eV": 4.213, "highest_filled_state_shares": {"O": 0.95, "Si": 0.0, "Hf": 0.05, "Sm": 0.0}, "lowest_empty_state_shares": {"O": 0.47, "Si": 0.02, "Hf": 0.17, "Sm": 0.35}, "threshold_shift_V": -0.066, "largest_force_left_eV_per_angstrom": 0.097, "dopants": {"Sm": {"effective_coordination_number": 5.14, "oxygen_bond_angstrom": 2.329, "share_of_its_oxygens_on_Si": 0.5, "share_of_its_oxygens_on_Hf": 0.62}}, "Si_O_Si_bridges": 42, "oxygens_on_one_Si": 12, "O_O_bonds": 0}, "structure_from_the_learned_potentials": {"cell_angstrom": [10.5, 10.5, 29.0], "elements": "O O O O O O O O O O Si O O Si O Si O Si Si Si O O Si O Si Si O O O O O O O O O Si Si Si Si O O O O Si Si Si Si O O O O O O Si O Si Si Si O Si Si O O O Si O O O O O O O O O Hf O O Hf O O O O Hf Hf O Hf Hf O O O O O O O Hf Hf Hf O O O Hf O O O O Hf O O O O O Hf Hf O O O O Hf O O O Hf Hf O O Hf Hf O O O Hf O Hf O O Hf Hf O Hf O Hf O O O O O O O Sm O Sm Sm Sm O", "tags": "1111110101100110011011001100011111101000000011001010110101000101010000002122121222221111211211111221122111122212122222112121221122222111112122111111111111", "positions_angstrom": [[4.244, 5.788, 10.948], [1.754, 8.58, 14.1], [9.204, 9.86, 11.162], [1.178, 0.428, 10.515], [9.719, 5.172, 11.746], [9.545, 1.094, 14.069], [4.453, 9.65, 7.256], [1.535, 2.391, 13.915], [8.537, 1.467, 6.808], [8.434, 7.256, 10.992], [3.839, 5.645, 12.547], [7.376, 3.233, 5.495], [0.946, 4.693, 7.496], [2.992, 2.579, 13.133], [5.809, 0.131, 11.076], [6.876, 3.673, 9.418], [5.668, 2.308, 7.02], [5.145, 9.42, 11.904], [1.352, 2.03, 10.767], [7.638, 4.477, 6.536], [7.519, 4.747, 10.445], [6.971, 2.125, 9.916], [7.037, 1.801, 6.28], [3.736, 7.984, 9.315], [10.475, 2.266, 13.434], [10.294, 10.244, 10.023], [4.227, 7.091, 6.909], [0.634, 2.072, 7.088], [2.06, 8.692, 7.39], [8.284, 8.64, 13.325], [3.526, 4.122, 13.09], [4.212, 8.586, 15.373], [5.723, 9.645, 13.448], [0.088, 2.372, 11.788], [2.458, 6.513, 12.586], [10.15, 5.696, 7.52], [9.638, 5.211, 13.374], [1.544, 3.213, 7.826], [5.978, 0.838, 9.667], [6.539, 0.26, 5.903], [0.088, 8.867, 9.222], [5.784, 6.479, 8.885], [7.687, 3.846, 8.034], [4.573, 2.698, 8.146], [5.159, 8.923, 16.614], [4.828, 7.036, 10.098], [0.469, 8.68, 7.64], [9.09, 5.178, 6.395], [5.013, 6.26, 13.421], [5.279, 3.87, 9.06], [5.588, 8.042, 11.151], [10.352, 9.984, 6.864], [2.725, 2.236, 11.566], [9.117, 8.421, 11.943], [9.738, 0.863, 8.995], [1.222, 7.327, 13.18], [5.798, 6.813, 7.278], [8.819, 5.747, 10.499], [4.536, 1.378, 9.101], [9.944, 0.983, 7.394], [3.575, 8.362, 7.726], [4.844, 10.374, 17.322], [6.461, 5.6, 6.449], [3.952, 1.463, 13.783], [6.073, 9.755, 7.119], [3.563, 9.493, 12.18], [9.519, 5.755, 9.013], [6.605, 8.215, 6.967], [3.15, 3.108, 7.485], [6.627, 10.364, 8.535], [1.504, 2.949, 9.413], [10.481, 7.232, 7.123], [4.685, 1.36, 21.688], [1.995, 8.138, 17.538], [1.182, 8.081, 23.078], [1.18, 9.335, 21.494], [1.471, 2.476, 18.16], [6.431, 5.497, 21.977], [8.358, 0.231, 17.798], [1.185, 6.61, 21.69], [6.431, 4.122, 23.448], [8.179, 9.337, 21.495], [9.932, 5.498, 21.977], [4.684, 2.83, 23.079], [4.599, 5.201, 17.968], [1.057, 4.075, 19.379], [10.053, 1.405, 18.334], [1.145, 5.606, 17.987], [8.182, 6.613, 21.687], [6.504, 5.701, 16.012], [8.287, 5.241, 17.72], [1.185, 4.084, 21.498], [10.114, 8.144, 19.329], [6.615, 0.024, 19.691], [3.002, 6.572, 18.3], [1.439, 9.07, 19.414], [3.512, 9.996, 14.127], [2.934, 1.682, 23.505], [2.932, 4.123, 23.456], [6.655, 2.764, 19.091], [8.331, 3.92, 19.33], [9.927, 1.684, 23.505], [2.934, 6.934, 23.505], [6.481, 5.204, 19.744], [9.746, 3.668, 14.001], [6.397, 6.281, 17.883], [9.798, 7.714, 16.393], [6.432, 9.374, 23.453], [8.183, 1.365, 21.679], [4.682, 6.612, 21.686], [2.746, 0.127, 19.608], [9.93, 0.247, 21.978], [4.828, 3.832, 19.384], [6.431, 6.931, 23.504], [9.932, 6.933, 23.503], [4.688, 9.336, 21.492], [4.679, 4.085, 21.496], [2.932, 0.248, 21.977], [6.674, 8.955, 15.98], [8.948, 2.892, 17.507], [1.181, 1.36, 21.694], [2.857, 0.929, 17.732], [4.684, 8.081, 23.077], [9.917, 0.094, 19.907], [2.932, 9.374, 23.446], [8.182, 2.831, 23.074], [6.41, 1.144, 17.889], [7.742, 7.664, 18.516], [8.182, 4.089, 21.492], [6.437, 1.68, 23.502], [8.181, 8.082, 23.079], [9.931, 4.125, 23.449], [6.434, 0.245, 21.977], [2.733, 7.578, 19.888], [9.955, 2.763, 19.831], [9.762, 6.71, 18.012], [8.266, 9.39, 19.387], [0.867, 10.457, 17.775], [1.182, 2.833, 23.082], [0.312, 6.183, 13.956], [2.933, 5.495, 21.982], [9.927, 9.375, 23.45], [2.937, 4.8, 19.786], [6.891, 1.788, 15.962], [9.885, 5.302, 19.823], [8.21, 5.564, 14.032], [2.53, 0.222, 15.841], [4.368, 2.237, 18.228], [7.906, 3.924, 15.775], [4.909, 7.724, 17.714], [7.541, 0.036, 14.529], [0.855, 9.131, 16.0], [6.654, 7.159, 14.306], [0.178, 7.982, 12.129]]}, "structure_after_r2SCAN": {"cell_angstrom": [10.5, 10.5, 29.0], "elements": "O O O O O O O O O O Si O O Si O Si O Si Si Si O O Si O Si Si O O O O O O O O O Si Si Si Si O O O O Si Si Si Si O O O O O O Si O Si Si Si O Si Si O O O Si O O O O O O O O O Hf O O Hf O O O O Hf Hf O Hf Hf O O O O O O O Hf Hf Hf O O O Hf O O O O Hf O O O O O Hf Hf O O O O Hf O O O Hf Hf O O Hf Hf O O O Hf O Hf O O Hf Hf O Hf O Hf O O O O O O O Sm O Sm Sm Sm O", "tags": "1111110101100110011011001100011111101000000011001010110101000101010000002122121222221111211211111221122111122212122222112121221122222111112122111111111111", "positions_angstrom": [[4.292, 5.747, 10.891], [1.907, 8.517, 14.023], [9.266, 9.867, 11.165], [1.237, 0.411, 10.458], [9.84, 5.111, 11.647], [9.818, 1.063, 14.136], [4.453, 9.65, 7.256], [1.731, 2.384, 13.888], [8.537, 1.467, 6.808], [8.503, 7.23, 11.035], [3.894, 5.594, 12.479], [7.376, 3.233, 5.495], [0.946, 4.693, 7.496], [3.162, 2.523, 13.059], [5.869, 0.117, 11.068], [6.876, 3.673, 9.418], [5.668, 2.308, 7.02], [5.211, 9.379, 11.846], [1.433, 2.003, 10.742], [7.638, 4.477, 6.536], [7.534, 4.743, 10.452], [6.97, 2.128, 9.922], [7.037, 1.801, 6.28], [3.736, 7.984, 9.315], [10.672, 2.258, 13.441], [10.331, 10.254, 10.005], [4.227, 7.091, 6.909], [0.634, 2.072, 7.088], [2.06, 8.692, 7.39], [8.515, 8.638, 13.334], [3.677, 4.062, 13.012], [4.404, 8.57, 15.328], [5.836, 9.538, 13.369], [0.205, 2.332, 11.8], [2.49, 6.412, 12.484], [10.15, 5.696, 7.52], [9.75, 5.178, 13.27], [1.544, 3.213, 7.826], [5.978, 0.838, 9.667], [6.539, 0.26, 5.903], [0.088, 8.867, 9.222], [5.784, 6.479, 8.885], [7.687, 3.846, 8.034], [4.573, 2.698, 8.146], [5.336, 8.951, 16.568], [4.832, 7.027, 10.076], [0.469, 8.68, 7.64], [9.09, 5.178, 6.395], [5.001, 6.268, 13.379], [5.279, 3.87, 9.06], [5.65, 8.004, 11.104], [10.352, 9.984, 6.864], [2.829, 2.181, 11.506], [9.252, 8.41, 11.913], [9.738, 0.863, 8.995], [1.322, 7.298, 13.092], [5.798, 6.813, 7.278], [8.852, 5.723, 10.494], [4.536, 1.378, 9.101], [9.944, 0.983, 7.394], [3.575, 8.362, 7.726], [4.998, 10.402, 17.245], [6.461, 5.6, 6.449], [4.141, 1.407, 13.675], [6.073, 9.755, 7.119], [3.638, 9.471, 12.118], [9.519, 5.755, 9.013], [6.605, 8.215, 6.967], [3.15, 3.108, 7.485], [6.627, 10.364, 8.535], [1.504, 2.949, 9.413], [10.481, 7.232, 7.123], [4.912, 1.355, 21.561], [2.135, 8.158, 17.379], [1.41, 8.076, 22.951], [1.407, 9.33, 21.367], [1.685, 2.505, 18.045], [6.658, 5.491, 21.85], [8.592, 0.244, 17.666], [1.412, 6.604, 21.563], [6.658, 4.117, 23.32], [8.406, 9.332, 21.368], [10.159, 5.493, 21.85], [4.911, 2.824, 22.952], [4.801, 5.229, 17.842], [1.28, 4.096, 19.25], [10.279, 1.44, 18.241], [1.333, 5.606, 17.854], [8.409, 6.607, 21.56], [6.675, 5.771, 15.946], [8.464, 5.255, 17.636], [1.412, 4.079, 21.371], [10.328, 8.184, 19.179], [6.838, 0.04, 19.568], [3.179, 6.608, 18.129], [1.659, 9.081, 19.278], [3.641, 9.938, 14.083], [3.161, 1.677, 23.378], [3.159, 4.118, 23.329], [6.86, 2.798, 18.947], [8.543, 3.925, 19.226], [10.155, 1.678, 23.378], [3.161, 6.928, 23.378], [6.686, 5.215, 19.641], [9.928, 3.664, 13.952], [6.596, 6.323, 17.817], [9.893, 7.609, 16.268], [6.659, 9.368, 23.326], [8.41, 1.36, 21.552], [4.91, 6.607, 21.559], [2.967, 0.138, 19.49], [10.157, 0.242, 21.851], [5.027, 3.869, 19.257], [6.658, 6.926, 23.377], [10.159, 6.928, 23.376], [4.915, 9.331, 21.366], [4.906, 4.079, 21.369], [3.159, 0.242, 21.85], [6.851, 9.021, 15.957], [9.18, 2.918, 17.419], [1.408, 1.355, 21.567], [3.059, 0.953, 17.622], [4.911, 8.076, 22.95], [10.141, 0.112, 19.788], [3.16, 9.369, 23.319], [8.409, 2.826, 22.947], [6.583, 1.15, 17.821], [7.951, 7.676, 18.455], [8.409, 4.084, 21.365], [6.664, 1.675, 23.375], [8.408, 8.076, 22.952], [10.158, 4.12, 23.322], [6.662, 0.239, 21.85], [2.932, 7.58, 19.731], [10.175, 2.78, 19.738], [9.952, 6.693, 17.928], [8.504, 9.411, 19.262], [1.096, 10.498, 17.684], [1.409, 2.828, 22.955], [0.372, 6.192, 13.867], [3.16, 5.49, 21.855], [10.154, 9.369, 23.323], [3.148, 4.826, 19.661], [7.026, 1.805, 15.896], [10.097, 5.314, 19.705], [8.286, 5.499, 13.837], [2.708, 0.236, 15.728], [4.57, 2.257, 18.133], [8.042, 3.93, 15.676], [5.106, 7.768, 17.672], [7.679, 0.085, 14.445], [0.805, 9.218, 15.848], [6.744, 7.193, 14.179], [0.321, 7.988, 12.021]]}, "notes_on_the_results": {"known_limit": "Where our DFT code holds a lanthanide's 4f shell in the core, it uses pslibrary's PAW files with an added f projector. That projector was set by agreement with VASP, so a repeat in VASP isn't wholly independent. "}, "run_times": ["melt and quench of 2 cells with the learned potential PET-MAD, 64 runs (154 atoms): 2,962 to 6,970 s each on 4 vCPUs (AMD EPYC).", "r²SCAN relaxation in our DFT code, 128 runs (154 atoms): 125 to 928 s each on 16 vCPUs (AMD EPYC, Intel Xeon).", "HSE06 single point in our DFT code, 4 runs (154 atoms): 391 to 704 s each on 16 vCPUs (AMD EPYC, Intel Xeon)."]}